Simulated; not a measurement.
{"formula": "Sr2TeS", "space_group": "P6_3/mmc", "property": "refractive index and optical absorption", "method": {"name": "r²SCAN+rVV10 by independent particles, moved to HSE06's gap, without excitons, local fields, phonons or spin–orbit coupling", "program": "dft", "known_error": "In our tests on 54 crystals with direct gaps over 1.2 eV, it missed the refractive index measured below the gap by 3% on average, while Abbe numbers were about a quarter too high, and absorption near the edge was often only half the measured."}, "notes": ["If p, d or f levels of Te form a band edge, spin–orbit coupling mixes them, which can shrink the spread between polarisations.", "The onsets share the error of HSE06's gap. In our tests on 150 semiconductors to which it gave 1 to 4 eV, HSE06 missed the measured gap by 0.3 eV on average, and was up to about 1 eV too narrow in ionic ones.", "The remaining notes are on the crystal's structure and ground state.", "The gap in r²SCAN+rVV10 is typically 20 to 30% too narrow, by our tests.", "With spin–orbit coupling a gap in r²SCAN+rVV10 is usually too narrow, so it needn't be nearer the real one than the gap without."], "caution": "Some of these results are doubtful; see the notes after them.", "structure": {"cell": {"a": 4.447, "c": 14.952}, "sites": [["Sr", "4f", "1/3", "2/3", 0.6119], ["Te", "2c", "1/3", "2/3", 0.25], ["S", "2a", 0, 0, 0]], "relaxed_in": "r²SCAN+rVV10", "starting_structure": "a calculated one from the Alexandria database"}, "values": {"refractive_index_at_long_wavelengths": 2.23, "electronic_permittivity": 4.98, "refractive_index_at_589_nm": 2.37, "refractive_index_at_589_nm_by_polarisation": {"across c": 2.36, "along c": 2.37}, "birefringence_at_long_wavelengths": 0.022, "birefringence_at_589_nm": 0.009, "abbe_number": null, "onset_of_direct_absorption_at_1_per_μm_eV": 3.08, "onset_above_band_gap_eV": 0.69, "onset_of_direct_absorption_at_10_per_μm_eV": 3.4, "direct_absorption_at_589_nm_per_μm": 0, "efficiency_of_an_ideal_solar_cell_0.5_μm_thick_by_direct_absorption_percent": 2.7}, "ground_state": {"method": "r²SCAN+rVV10", "program": "dft", "energy_above_hull_meV_per_atom": 63, "magnetic_order": "none"}, "notes_on_the_results": {"notes": ["Every transition is moved up by 0.48 eV, which makes the least direct gap 3.08 eV, as in HSE06. The band gap in HSE06 is 2.38 eV, and without phonons nothing is absorbed between the two.", "The transition across r²SCAN+rVV10's least direct gap, at M, is allowed: its Kane energy 2|p|²/m is 1.60 eV, as a mean over polarisations (2.4 across c and 0.00 along c).", "Some polarisation reaches 1 per μm at 3.08 eV, and at 3.71 eV all of them do, a spread of 0.63 eV. By axis, it is first reached at 3.08 eV across c and 3.71 eV along c.", "Up to 10 eV, the mean ε₂, smoothed by 0.1 eV, has a peak of 7.2 at 6.2 eV.", "The mean index rises by 0.1216 from 656 to 486 nm, for an Abbe number of 11.2, which doesn't count, since with phonons the crystal would absorb some of that light across its indirect gap.", "Sunlight (AM1.5G) offers 7.7 mA/cm² above the band gap of 2.38 eV, of which a film 500 nm thick on a mirror, with no reflection at its front, absorbs 1.4 by direct transitions. With only the radiative loss of a perfect absorber with that gap, a film's efficiency would be 2.7%. With so indirect a gap a real film also absorbs with a phonon's help, as silicon does, and could be far more efficient.", "Spin–orbit coupling, which is left out, narrows the least direct gap by 0.18 eV, and may move the onsets by as much."]}, "run_times": {"this_property": ["HSE06 single point with band energies (8 atoms, 50 k-points, bands at 2 k-points): 22 s on 16 vCPUs (AMD EPYC).", "r²SCAN+rVV10 single point with independent-particle optics (8 atoms, 98 k-points, 107 bands, k·p interpolation between the k-points): 52 s on 4 vCPUs (AMD EPYC).", "r²SCAN+rVV10 single point with independent-particle optics (8 atoms, 98 k-points, 1 k-point for the optics, 39 empty bands): 19 s on 4 vCPUs (AMD EPYC).", "Together these used 11 vCPU-minutes."]}}